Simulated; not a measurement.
{"formula": "(NH4)2PdCl6", "space_group": "P2_1/c", "property": "refractive index and optical absorption", "method": {"name": "r²SCAN+rVV10 by independent particles, moved to HSE06's gap, without excitons, local fields, phonons or spin–orbit coupling", "program": "dft", "known_error": "In our tests on three crystals of molecules or rare-gas atoms the refractive index was 6 to 9% too high, partly because their relaxed cells are denser than the measured ones."}, "notes": ["The onsets rest on HSE06's gap, which is too narrow in such crystals, and leave out excitons, which lower a real edge and so take back much of that error, or reverse it. In our two tests, that gap lay 0.3 and 0.4 eV above the measured edge of absorption."], "caution": "The crystal's structure or ground state is in some doubt; see the notes after the results.", "values": {"refractive_index_at_long_wavelengths": 2.08, "electronic_permittivity": 4.33, "refractive_index_at_589_nm": 2.29, "refractive_index_at_589_nm_by_polarisation": {"nearly perpendicular to the ab plane": 2.26, "along b": 2.3, "at 4° from a": 2.3}, "birefringence_at_long_wavelengths": 0.019, "birefringence_at_589_nm": 0.031, "abbe_number": null, "onset_of_direct_absorption_at_1_per_μm_eV": 2.67, "onset_above_band_gap_eV": 0.47, "onset_of_direct_absorption_at_10_per_μm_eV": 2.94, "direct_absorption_at_589_nm_per_μm": 0, "efficiency_of_an_ideal_solar_cell_0.5_μm_thick_by_direct_absorption_percent": 9.4}, "structure": {"cell": {"a": 6.815, "b": 6.818, "c": 12.002, "beta": 124.51}, "sites": [["N", "4e", 0.2513, 0.0001, 0.7501], ["H", "4e", 0.0997, 0.5565, 0.1656], ["H", "4e", 0.2318, 0.1483, 0.7557], ["H", "4e", 0.28, 0.5676, 0.3347], ["H", "4e", 0.3942, 0.5229, 0.2444], ["Pd", "2a", 0, 0, 0], ["Cl", "4e", 0.2204, 0.2408, 0.4982], ["Cl", "4e", 0.237, 0.003, 0.2355], ["Cl", "4e", 0.2593, 0.7222, 0.5]], "relaxed_in": "r²SCAN+rVV10", "starting_structure": "a calculated one from the Materials Project"}, "ground_state": {"method": "r²SCAN+rVV10", "program": "dft", "energy_above_hull_meV_per_atom": 0, "magnetic_order": "none"}, "notes_on_the_results": {"notes": ["Every transition is moved up by 0.93 eV, which makes the least direct gap 2.20 eV, as in HSE06. That is also its band gap.", "The transition across r²SCAN+rVV10's least direct gap, at Γ, is forbidden or nearly so: its Kane energy 2|p|²/m is under 0.01 eV. The first transition at that point whose mean Kane energy is 1 eV or more lies 2.31 eV higher.", "Direct absorption that is under 1 per μm, but can still matter in a thick piece, begins at the least direct gap of 2.20 eV.", "The polarisations' onsets lie close together: their spread, from where one reaches 1 per μm to where all do, is 0.06 eV.", "Up to 9 eV, the mean ε₂, smoothed by 0.1 eV, has peaks of 6.6 at 3.4 eV and 6.1 at 5.1 eV.", "The mean index rises by 0.2678 from 656 to 486 nm, for an Abbe number of 4.8, which doesn't count, since the crystal absorbs at or near those wavelengths.", "Sunlight (AM1.5G) offers 10.6 mA/cm² above the band gap of 2.20 eV, of which a film 500 nm thick on a mirror, with no reflection at its front, absorbs 5.5. With only the radiative loss of a perfect absorber with that gap, a film's efficiency would be 9.4%.", "The remaining notes are on the crystal's structure and ground state.", "In our tests on crystals of molecules, so narrow a gap in r²SCAN+rVV10 was typically 25 to 40% narrower than HSE06's."]}, "run_times": {"this_property": ["HSE06 single point with band energies (34 atoms, 36 k-points, bands at 8 k-points): 23 s on 32 vCPUs (AMD EPYC).", "r²SCAN+rVV10 single point with independent-particle optics (34 atoms, 36 k-points, 18-point k-mesh for the optics, 188 bands, k·p interpolation between the k-points): 26 s on 16 vCPUs (AMD EPYC).", "r²SCAN+rVV10 single point with independent-particle optics (34 atoms, 36 k-points, 1 k-point for the optics, 54 empty bands): 20 s on 16 vCPUs (AMD EPYC).", "Together these used 25 vCPU-minutes."]}}